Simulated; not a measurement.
{"formula": "Zr2Pt2GaSb", "space_group": "I-42d", "property": "infrared spectrum", "method": {"name": "r²SCAN, from the harmonic vibrations at Γ and the Born charges", "program": "dft", "known_error": "In our tests of r²SCAN on 200 measured infrared and Raman lines of 41 crystals, half of the frequencies were within 1.6% and nine in ten within 7%, soft ones worst, but no intensity was compared with a measurement."}, "notes": ["By symmetry, the optical modes are 2A1 + 4B1, seen in Raman spectra alone; 4B2 + 10E, seen in both Raman and infrared spectra; and 3A2, seen in neither.", "Only a few kinds of bond are examined in naming a mode's motion, so it may also stretch others.", "The lines are at their harmonic, transverse frequencies. Stability away from Γ wasn't calculated. Intensities are areas, averaged over directions and for a mole of the formula as it's written. A relative one has the largest as 100, and is null where symmetry forbids the line. Brackets give the direction of the field that is absorbed. Only the main shares of the kinetic energy are given.", "The values leave out spin–orbit coupling.", "The remaining notes are on the crystal's structure and ground state.", "In an intermetallic compound, boride, carbide or silicide of a transition metal, the gap in r²SCAN can be too wide as well as too narrow.", "With spin–orbit coupling a gap in r²SCAN is usually too narrow, so it needn't be nearer the real one than the gap without."], "caution": "Some of these results are doubtful; see the notes after them.", "structure": {"cell": {"a": 6.292, "c": 12.567}, "sites": [["Zr", "8c", 0, 0, 0.2446], ["Pt", "8d", 0.2443, 0.25, 0.125], ["Ga", "4a", 0, 0, 0], ["Sb", "4b", 0, 0, 0.5]], "relaxed_in": "r²SCAN", "starting_structure": "a calculated one from the Open Quantum Materials Database"}, "values": {"infrared_active_lines": 14, "strongest_line_cm-1": 195, "its_intensity_km_per_mol": 301, "total_intensity_km_per_mol": 983, "highest_polar_longitudinal_frequency_cm-1": 239, "lines": [{"frequency_cm-1": 99, "symmetry": "E (⊥ c)", "relative_intensity": 2, "raman_active": true, "kinetic_energy": "Pt 87%"}, {"frequency_cm-1": 100, "symmetry": "E (⊥ c)", "relative_intensity": 0, "raman_active": true, "kinetic_energy": "Pt 78%"}, {"frequency_cm-1": 109, "symmetry": "B1", "relative_intensity": null, "raman_active": true, "kinetic_energy": "Pt 43%, Sb 41%"}, {"frequency_cm-1": 114, "symmetry": "A2", "relative_intensity": null, "raman_active": false, "kinetic_energy": "Pt 95%"}, {"frequency_cm-1": 114, "symmetry": "A1", "relative_intensity": null, "raman_active": true, "kinetic_energy": "Pt 94%"}, {"frequency_cm-1": 117, "symmetry": "B2 (∥ c)", "relative_intensity": 5, "raman_active": true, "kinetic_energy": "Pt 76%, Sb 19%"}, {"frequency_cm-1": 122, "symmetry": "E (⊥ c)", "relative_intensity": 1, "raman_active": true, "kinetic_energy": "Sb 34%, Zr 32%, Ga 21%"}, {"frequency_cm-1": 133, "symmetry": "E (⊥ c)", "relative_intensity": 0, "raman_active": true, "kinetic_energy": "Ga 63%, Zr 31%"}, {"frequency_cm-1": 136, "symmetry": "B1", "relative_intensity": null, "raman_active": true, "kinetic_energy": "Ga 41%, Pt 35%, Zr 19%"}, {"frequency_cm-1": 138, "symmetry": "A2", "relative_intensity": null, "raman_active": false, "kinetic_energy": "Pt 97%"}, {"frequency_cm-1": 140, "symmetry": "E (⊥ c)", "relative_intensity": 0, "raman_active": true, "kinetic_energy": "Sb 54%, Zr 27%, Ga 17%", "motion": "stretches Pt–Sb"}, {"frequency_cm-1": 164, "symmetry": "E (⊥ c)", "relative_intensity": 86, "raman_active": true, "kinetic_energy": "Ga 41%, Pt 31%, Sb 27%", "motion": "stretches Pt–Sb"}, {"frequency_cm-1": 167, "symmetry": "B2 (∥ c)", "relative_intensity": 26, "raman_active": true, "kinetic_energy": "Sb 44%, Pt 36%, Ga 19%", "motion": "stretches Pt–Sb"}, {"frequency_cm-1": 169, "symmetry": "B2 (∥ c)", "relative_intensity": 25, "raman_active": true, "kinetic_energy": "Ga 55%, Sb 20%, Pt 18%"}, {"frequency_cm-1": 171, "symmetry": "B1", "relative_intensity": null, "raman_active": true, "kinetic_energy": "Sb 42%, Ga 35%, Pt 22%", "motion": "stretches Pt–Sb"}, {"frequency_cm-1": 195, "symmetry": "E (⊥ c)", "relative_intensity": 100, "raman_active": true, "kinetic_energy": "Zr 71%, Pt 16%"}, {"frequency_cm-1": 201, "symmetry": "A1", "relative_intensity": null, "raman_active": true, "kinetic_energy": "Zr 94%"}, {"frequency_cm-1": 201, "symmetry": "B2 (∥ c)", "relative_intensity": 51, "raman_active": true, "kinetic_energy": "Zr 69%, Pt 18%"}, {"frequency_cm-1": 201, "symmetry": "A2", "relative_intensity": null, "raman_active": false, "kinetic_energy": "Zr 92%"}, {"frequency_cm-1": 206, "symmetry": "E (⊥ c)", "relative_intensity": 0, "raman_active": true, "kinetic_energy": "Zr 58%, Ga 25%"}, {"frequency_cm-1": 229, "symmetry": "B1", "relative_intensity": null, "raman_active": true, "kinetic_energy": "Zr 65%, Ga 22%"}, {"frequency_cm-1": 230, "symmetry": "E (⊥ c)", "relative_intensity": 0, "raman_active": true, "kinetic_energy": "Zr 68%, Sb 20%"}, {"frequency_cm-1": 236, "symmetry": "E (⊥ c)", "relative_intensity": 30, "raman_active": true, "kinetic_energy": "Zr 73%, Sb 17%"}]}, "ground_state": {"method": "r²SCAN", "program": "dft", "energy_above_hull_meV_per_atom": 0, "magnetic_order": "none"}, "notes_on_the_results": {"notes": ["The second strongest line, at 164 cm⁻¹, is 86% as strong as the strongest, so a small error could make them change places.", "The Born charges, as means over directions and each element's atoms, are 2.57 for Zr, −3.81 for Pt, 1.40 for Ga and 1.07 for Sb. A line's dipole needn't follow from the mean Born charges, since their principal values run from 2.12 to 3.06 for Zr."]}, "run_times": {"this_property": ["r²SCAN DFPT Γ-point phonons, permittivity and Born charges with their ground state (12 atoms, 5×5×5 k-mesh, further k-points of its own for the field's response): 69 s on 16 vCPUs (AMD EPYC)."]}}